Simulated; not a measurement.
{"subject": "A step of wet etching: the Si–N bond of Si(OH)₃–NHSiH₃, attacked in water by HF₂⁻, with 6 further water molecules", "context": "The cluster is a free molecule that stands for one site of silicon nitride, with no lattice to hold it. The etchant is met in buffered and dilute HF. Clusters and etchants are crossed systematically, so this needn't be a workable etch, and one step's rate isn't a film's etch rate.", "cluster_smiles": "O[Si:1](O)(O)[NH:2][SiH3]", "etchant_smiles": "[F-:3].F", "numbered_atoms": "1 is the centre, 2 leaves it, and 3 or an atom like it attacks. Protons on N, O, S and halogens are free to move, so the names are of the starting forms.", "total_charge": -1, "method": {"search": "A learned potential (OrbMol-v2), with a correction for the solvent that we fitted to DFT, searched at random for the complexes, intermediates and saddles, with protons passing directly or by way of the other molecules. It kept only paths on which the named etchant breaks the named bond, though a water may bind the centre too, and which leave the cluster's other bonds whole. So an attack by another of the molecules, on another bond or on a capping group may be faster. Most of that search ran on a quicker network that we taught to copy the potential, which then refined the lowest. All structures are closed shells, so no path by way of radicals, or of the solid's own electrons and holes, was searched.", "structures_and_vibrations": "B3LYP-D4 in PySCF, in a C-PCM continuum of water with SMD's radii (but at least 2 Å for metals), then converged the lowest candidates, followed each saddle downhill to both its ends by relaxations in short steps, and gave the vibrations, by differences of its forces. Its basis is def2-SVP on H to F, and def2-TZVP on heavier atoms without the main groups' f functions, with diffuse functions on N, chalcogens and halogens. Every structure, vibration and energy here is from DFT or beyond. ", "energies": "Final energies are single points by PySCF, in the def2-TZVPD basis with density fitting, in SMD's continuum of water at 25 °C, with SMD18's radii for Br and I and at least 2 Å for each metal. Elements past Kr have def2's scalar-relativistic core potentials, and there is no other relativity, no spin–orbit coupling and no counterpoise correction. The second continuum is C-PCM, with 1.2 times the van der Waals radii (1.32 Å for H, and at least 2.4 Å for metals) and no surface tensions. The values in a vacuum are on the same structures. There most ions with two or more negative charges don't bind their last electrons, which only the basis holds in. CCSD(T) is a composite estimate of its basis limit in a vacuum, with ωB97M-V's solvation energy added: Hartree–Fock in quadruple zeta, MP2's correlation extrapolated from triple and quadruple zeta (both by PySCF), and Psi4's DLPNO-CCSD(T) less its local MP2 in triple zeta, with its normal cut-offs, but for a tight one on pairs and looser ones on triples. The bases are jun-cc-pV(n+d)Z for H, B to F and Al to Cl, cc-pwCVnZ for the d block, and aug-cc-pwCVnZ less its highest diffuse shell for the heavier p block, with core potentials from Cu on. The d block's outer cores and the heavier p block's d shells are correlated, and other cores are frozen. On 14 small reactions of ours, the local approximation was 0.014 eV (0.6% of their mean size) from canonical CCSD(T) on average, and at most 0.04 eV (3%), and bound every complex a little too weakly.", "charges_and_bond_orders": "Charges, Wiberg's bond orders (both in intrinsic atomic orbitals) and frontier levels are ωB97M-V's in SMD. Atoms are numbered by their lines in that point's own structure, and angles are in degrees.", "free_energies": "A free energy adds to each method's energy the zero-point and thermal terms of a rigid rotor and harmonic oscillator, with Grimme's free-rotor entropy for soft modes, at 1 mol/L. Each state is the lowest arrangement that was found for it, with no symmetry number or entropy of conformers, so values are for one bond. Changes of conformer and of hydrogen bonds, the moves of protons away from an intermediate's centre or within the reactants' and products' complexes, and a metal's uptake of water are all taken to be fast.", "barriers_and_rates": "The barrier is the largest rise in free energy along the path, from the separate reactants, their complex, or any intermediate that is reached before that rise's top. B3LYP-D4, with estimated thermal terms, judges which minima off the path are so reached. But where such a minimum seemed deep enough to raise the barrier, and its way in lay within about 30 kJ/mol of that top, ωB97M-V at 25 °C settles it for all methods. Every method's barrier is along the path that is lowest by ωB97M-V, which needn't be its own lowest. Rates are Eyring's, with no tunnelling or recrossing. The continuum is that of pure water at 25 °C at every temperature, which is a rough stand-in for a hot or concentrated bath, and its own entropy is counted in the energy. Bringing molecules together costs a gas's entropy here, so a barrier from the separate reactants probably grows too fast with temperature, by roughly 15 kJ/mol in 100 K, and these rates give no reliable activation energy."}, "known_errors": "These calculations missed their check against measurements, in every method. On 31 measured rates of molecules in water, ωB97M-V's barriers are 13 kJ/mol (17%) off on average, which is over a hundredfold in rate. It orders 49 of 53 clearly different pairs of molecules' rates rightly, but its differences are about as far off as the measured ones are large. Against 19 etch rates of Si, Ge and their compounds, each taken as one site's barrier, it's 27 kJ/mol (30%) off, and orders only 16 of 21 clear pairs rightly, so it doesn't predict selectivities. Its 22 activation energies are 30 kJ/mol (51%) too low on average. No molecule tested an oxidation, fluoride's attack on Si, or any bond of Si or Ge but Si–O, and nothing tested HfO₂, ZrO₂, a low-k film or any III–V compound but AlN. For Si–N bonds, ωB97M-V's barriers are 38 kJ/mol (40%) too low on average against six etch rates of silicon nitride, and they wrongly make it faster than silica in dilute HF. In our own tests, three new searches in place of the one, with an earlier and less thorough way of following them up, moved 102 barriers by 4 kJ/mol (6%) on average, 13 of them by over 10, and by at most 26. Converging and vibrating the structures again in a triple-zeta basis on every atom moved 21 smaller cases' barriers by 1.2 kJ/mol (1.4%) on average, and by at most 4. The forces leave out the grid's response. Adding it, on a finer grid, moved 34 structures' free energies by 0.3 kJ/mol on average (0.4% of a typical barrier), and by at most 3.", "separate_reactants": {"about": "The zero of every level is the cluster alone at 1 mol/L, and the etchant together with its waters at 1 mol/L, each in the continuum.", "cluster": {"centre": "Si2", "centre's_charge": 1.91, "centre's_neighbours": [{"atoms": "Si2–N5", "group": "NH(Si), which leaves", "length_ang": 1.702, "bond_order": 0.78, "charge": -1.22, "hydrogen_bonds_accepted": 0}, {"atoms": "Si2–O1", "group": "OH", "length_ang": 1.643, "bond_order": 0.74, "charge": -0.91, "hydrogen_bonds_accepted": 0, "angle_from_the_leaving_atom": 114}, {"atoms": "Si2–O3", "group": "OH", "length_ang": 1.643, "bond_order": 0.74, "charge": -0.91, "hydrogen_bonds_accepted": 0, "angle_from_the_leaving_atom": 103}, {"atoms": "Si2–O4", "group": "OH", "length_ang": 1.643, "bond_order": 0.74, "charge": -0.91, "hydrogen_bonds_accepted": 0, "angle_from_the_leaving_atom": 115}], "highest_filled_eV": -9.897, "lowest_empty_eV": 0.642}, "etchant_with_its_waters": {"molecules": "HF₂⁻ + 6 H₂O", "highest_filled_eV": -11.17}}, "mechanism": "associative: the centre takes a new group, and the bond breaks afterwards", "lowest_path_found": [{"point": "the reactants' complex", "molecules": "Si₂H₇NO₃ + 2 F⁻ + H₃O⁺ + 5 H₂O", "free_energy_at_25_C_kJ_per_mol": {"PBE0-D3(BJ)": 7.7, "r²SCAN-D4": 3.7, "LC-ωPBE-D3(BJ)": 14.7, "ωB97M-V in C-PCM": 20.3}, "energy_without_thermal_terms_by_ωB97M-V_kJ_per_mol": -49.4, "centre": "Si2", "centre's_charge": 1.88, "centre's_neighbours": [{"atoms": "Si2–N5", "group": "NH(Si), which leaves", "length_ang": 1.706, "bond_order": 0.78, "charge": -1.21, "hydrogen_bonds_accepted": 0}, {"atoms": "Si2–O1", "group": "OH", "length_ang": 1.647, "bond_order": 0.71, "charge": -0.91, "hydrogen_bonds_accepted": 1, "angle_from_the_leaving_atom": 107}, {"atoms": "Si2–O3", "group": "OH", "length_ang": 1.645, "bond_order": 0.74, "charge": -0.91, "hydrogen_bonds_accepted": 1, "angle_from_the_leaving_atom": 110}, {"atoms": "Si2–O4", "group": "OH", "length_ang": 1.636, "bond_order": 0.77, "charge": -0.94, "hydrogen_bonds_accepted": 0, "angle_from_the_leaving_atom": 111}]}, {"point": "saddle 1", "what": "Between the two ends of its descents, Si2–F7 forms.", "unstable_mode_per_cm": "158i", "that_mode_mostly_changes": ["Si2–F7"], "free_energy_at_25_C_kJ_per_mol": {"ωB97M-V": 54.4, "PBE0-D3(BJ)": 55.0, "r²SCAN-D4": 46.0, "LC-ωPBE-D3(BJ)": 54.7, "ωB97M-V in C-PCM": 59.6}, "energy_without_thermal_terms_by_ωB97M-V_kJ_per_mol": -19.1, "centre": "Si2", "centre's_charge": 1.88, "centre's_neighbours": [{"atoms": "Si2–N5", "group": "NH₂(Si), which leaves", "length_ang": 1.86, "bond_order": 0.51, "charge": -0.96, "hydrogen_bonds_accepted": 0}, {"atoms": "Si2–O1", "group": "OH", "length_ang": 1.636, "bond_order": 0.77, "charge": -0.91, "hydrogen_bonds_accepted": 0, "angle_from_the_leaving_atom": 97}, {"atoms": "Si2–O3", "group": "OH", "length_ang": 1.613, "bond_order": 0.81, "charge": -0.93, "hydrogen_bonds_accepted": 0, "angle_from_the_leaving_atom": 101}, {"atoms": "Si2–O4", "group": "OH", "length_ang": 1.629, "bond_order": 0.77, "charge": -0.9, "hydrogen_bonds_accepted": 1, "angle_from_the_leaving_atom": 96}, {"atoms": "Si2–F7", "group": "F", "length_ang": 2.419, "bond_order": 0.16, "charge": -0.7, "hydrogen_bonds_accepted": 2, "angle_from_the_leaving_atom": 172}]}, {"point": "intermediate 1", "what": "an adduct", "molecules": "Si₂H₈NO₃F + F⁻ + 6 H₂O", "free_energy_at_25_C_kJ_per_mol": {"ωB97M-V": 1.6, "PBE0-D3(BJ)": 4.0, "r²SCAN-D4": -1.5, "LC-ωPBE-D3(BJ)": 2.1, "ωB97M-V in C-PCM": 2.5}, "energy_without_thermal_terms_by_ωB97M-V_kJ_per_mol": -75.4, "centre": "Si2", "centre's_charge": 1.89, "centre's_neighbours": [{"atoms": "Si2–N5", "group": "NH₂(Si), which leaves", "length_ang": 1.984, "bond_order": 0.41, "charge": -0.94, "hydrogen_bonds_accepted": 0}, {"atoms": "Si2–O1", "group": "OH", "length_ang": 1.664, "bond_order": 0.71, "charge": -0.91, "hydrogen_bonds_accepted": 1, "angle_from_the_leaving_atom": 88}, {"atoms": "Si2–O3", "group": "OH", "length_ang": 1.675, "bond_order": 0.7, "charge": -0.91, "hydrogen_bonds_accepted": 0, "angle_from_the_leaving_atom": 84}, {"atoms": "Si2–O4", "group": "OH", "length_ang": 1.665, "bond_order": 0.7, "charge": -0.9, "hydrogen_bonds_accepted": 1, "angle_from_the_leaving_atom": 88}, {"atoms": "Si2–F8", "group": "F", "length_ang": 1.709, "bond_order": 0.51, "charge": -0.64, "hydrogen_bonds_accepted": 0, "angle_from_the_leaving_atom": 177}]}, {"point": "saddle 2", "what": "Between the two ends of its descents, Si2–N5 breaks.", "unstable_mode_per_cm": "54i", "that_mode_mostly_changes": ["Si2–N5"], "free_energy_at_25_C_kJ_per_mol": {"ωB97M-V": 3.3, "PBE0-D3(BJ)": 10.4, "r²SCAN-D4": 1.1, "LC-ωPBE-D3(BJ)": 9.0, "ωB97M-V in C-PCM": 6.5}, "energy_without_thermal_terms_by_ωB97M-V_kJ_per_mol": -53.7, "centre": "Si2", "centre's_charge": 1.96, "centre's_neighbours": [{"atoms": "Si2–N5", "group": "NH₂(Si), which leaves", "length_ang": 2.837, "bond_order": 0.08, "charge": -1.01, "hydrogen_bonds_accepted": 0}, {"atoms": "Si2–O1", "group": "OH", "length_ang": 1.618, "bond_order": 0.79, "charge": -0.94, "hydrogen_bonds_accepted": 0, "angle_from_the_leaving_atom": 79}, {"atoms": "Si2–O3", "group": "OH", "length_ang": 1.64, "bond_order": 0.74, "charge": -0.91, "hydrogen_bonds_accepted": 0, "angle_from_the_leaving_atom": 77}, {"atoms": "Si2–O4", "group": "OH", "length_ang": 1.619, "bond_order": 0.79, "charge": -0.92, "hydrogen_bonds_accepted": 1, "angle_from_the_leaving_atom": 80}, {"atoms": "Si2–F7", "group": "F", "length_ang": 1.642, "bond_order": 0.57, "charge": -0.6, "hydrogen_bonds_accepted": 1, "angle_from_the_leaving_atom": 178}]}, {"point": "the products' complex", "molecules": "SiH₃O₃F + SiH₅N + F⁻ + 6 H₂O", "free_energy_at_25_C_kJ_per_mol": {"ωB97M-V": -23.7, "PBE0-D3(BJ)": -29.2, "r²SCAN-D4": -33.0, "LC-ωPBE-D3(BJ)": -20.8, "ωB97M-V in C-PCM": -25.7}, "energy_without_thermal_terms_by_ωB97M-V_kJ_per_mol": -82.3, "centre": "Si2", "centre's_charge": 1.98, "centre's_neighbours": [{"atoms": "Si2–N5", "group": "NH₂(Si), which leaves", "length_ang": 3.564, "bond_order": 0, "charge": -1.0, "hydrogen_bonds_accepted": 1}, {"atoms": "Si2–O1", "group": "OH", "length_ang": 1.617, "bond_order": 0.8, "charge": -0.94, "hydrogen_bonds_accepted": 0}, {"atoms": "Si2–O3", "group": "OH", "length_ang": 1.626, "bond_order": 0.76, "charge": -0.93, "hydrogen_bonds_accepted": 1}, {"atoms": "Si2–O4", "group": "OH", "length_ang": 1.627, "bond_order": 0.76, "charge": -0.93, "hydrogen_bonds_accepted": 1}, {"atoms": "Si2–F7", "group": "F", "length_ang": 1.613, "bond_order": 0.61, "charge": -0.59, "hydrogen_bonds_accepted": 0}]}], "barrier": {"at_25_C_kJ_per_mol": {"ωB97M-V": 54.4, "PBE0-D3(BJ)": 55.0, "r²SCAN-D4": 46.0, "LC-ωPBE-D3(BJ)": 54.7, "ωB97M-V in C-PCM": 59.6}, "range_over_the_methods_kJ_per_mol": 13.6, "that_range_as_percent_of_ωB97M-V's_barrier": 25, "by_ωB97M-V_it_runs": "from the separate reactants to saddle 1", "its_parts_by_ωB97M-V_kJ_per_mol": {"energy_in_a_vacuum": -10.8, "the_continuum": -8.3, "zero_point_energy": 17.6, "thermal_enthalpy": -2.0, "minus_T_times_entropy": 57.8}, "the_same_rise_by_the_structures'_B3LYP-D4_kJ_per_mol": 49.0}, "rates": [{"celsius": 25, "barrier_by_ωB97M-V_kJ_per_mol": 54.4, "log10_of_the_rate_per_second_with_1_mol_per_L_of_etchant": {"ωB97M-V": 3.3, "PBE0-D3(BJ)": 3.2, "r²SCAN-D4": 4.7, "LC-ωPBE-D3(BJ)": 3.2, "ωB97M-V in C-PCM": 2.4}, "log10_of_the_dilute_rate_constant_from_the_separate_reactants_by_ωB97M-V_L_per_mol_s": 3.3}, {"celsius": 80, "barrier_by_ωB97M-V_kJ_per_mol": 65.6, "log10_of_the_rate_per_second_with_1_mol_per_L_of_etchant": {"ωB97M-V": 3.2, "PBE0-D3(BJ)": 3.1, "r²SCAN-D4": 4.4, "LC-ωPBE-D3(BJ)": 3.1, "ωB97M-V in C-PCM": 2.4}}], "another_path": {"mechanism": "associative: the centre takes a new group, and the bond breaks afterwards", "points": ["the reactants' complex", {"point": "saddle 3", "what": "Between the two ends of its descents, Si2–F7 forms.", "unstable_mode_per_cm": "121i", "that_mode_mostly_changes": ["Si2–F7"], "free_energy_at_25_C_kJ_per_mol": {"ωB97M-V": 58.0, "PBE0-D3(BJ)": 56.3, "r²SCAN-D4": 48.8, "LC-ωPBE-D3(BJ)": 59.6, "ωB97M-V in C-PCM": 56.5}, "energy_without_thermal_terms_by_ωB97M-V_kJ_per_mol": -8.5, "centre": "Si2", "centre's_charge": 1.88, "centre's_neighbours": [{"atoms": "Si2–N5", "group": "NH(Si), which leaves", "length_ang": 1.709, "bond_order": 0.78, "charge": -1.19, "hydrogen_bonds_accepted": 0}, {"atoms": "Si2–O1", "group": "OH", "length_ang": 1.667, "bond_order": 0.7, "charge": -0.93, "hydrogen_bonds_accepted": 0, "angle_from_the_leaving_atom": 106}, {"atoms": "Si2–O3", "group": "OH", "length_ang": 1.663, "bond_order": 0.7, "charge": -0.89, "hydrogen_bonds_accepted": 1, "angle_from_the_leaving_atom": 118}, {"atoms": "Si2–O4", "group": "OH", "length_ang": 1.654, "bond_order": 0.7, "charge": -0.88, "hydrogen_bonds_accepted": 1, "angle_from_the_leaving_atom": 116}, {"atoms": "Si2–F7", "group": "F", "length_ang": 2.387, "bond_order": 0.14, "charge": -0.69, "hydrogen_bonds_accepted": 1, "angle_from_the_leaving_atom": 76}]}, {"point": "intermediate 2", "what": "an adduct", "molecules": "Si₂H₇NO₃F⁻ + F⁻ + H₃O⁺ + 5 H₂O", "free_energy_at_25_C_kJ_per_mol": {"ωB97M-V": 40.5, "PBE0-D3(BJ)": 39.2, "r²SCAN-D4": 30.1, "LC-ωPBE-D3(BJ)": 43.0, "ωB97M-V in C-PCM": 41.5}, "energy_without_thermal_terms_by_ωB97M-V_kJ_per_mol": -36.5, "centre": "Si2", "centre's_charge": 1.85, "centre's_neighbours": [{"atoms": "Si2–N5", "group": "NH(Si), which leaves", "length_ang": 1.734, "bond_order": 0.75, "charge": -1.19, "hydrogen_bonds_accepted": 0}, {"atoms": "Si2–O1", "group": "OH", "length_ang": 1.745, "bond_order": 0.58, "charge": -0.91, "hydrogen_bonds_accepted": 1, "angle_from_the_leaving_atom": 96}, {"atoms": "Si2–O3", "group": "OH", "length_ang": 1.698, "bond_order": 0.66, "charge": -0.89, "hydrogen_bonds_accepted": 1, "angle_from_the_leaving_atom": 119}, {"atoms": "Si2–O4", "group": "OH", "length_ang": 1.688, "bond_order": 0.66, "charge": -0.86, "hydrogen_bonds_accepted": 1, "angle_from_the_leaving_atom": 121}, {"atoms": "Si2–F7", "group": "F", "length_ang": 1.814, "bond_order": 0.4, "charge": -0.62, "hydrogen_bonds_accepted": 1, "angle_from_the_leaving_atom": 87}]}, {"point": "saddle 4", "what": "Between the two ends of its descents, H34 moves from O14 to N5.", "unstable_mode_per_cm": "945i", "that_mode_mostly_changes": ["N5–H34", "O14–H34"], "free_energy_at_25_C_kJ_per_mol": {"ωB97M-V": 52.3, "PBE0-D3(BJ)": 48.3, "r²SCAN-D4": 42.5, "LC-ωPBE-D3(BJ)": 47.4, "ωB97M-V in C-PCM": 57.1}, "energy_without_thermal_terms_by_ωB97M-V_kJ_per_mol": -6.5, "centre": "Si2", "centre's_charge": 1.88, "centre's_neighbours": [{"atoms": "Si2–N5", "group": "NH(Si), which leaves", "length_ang": 1.803, "bond_order": 0.6, "charge": -1.08, "hydrogen_bonds_accepted": 1}, {"atoms": "Si2–O1", "group": "OH", "length_ang": 1.746, "bond_order": 0.58, "charge": -0.92, "hydrogen_bonds_accepted": 1, "angle_from_the_leaving_atom": 90}, {"atoms": "Si2–O3", "group": "OH", "length_ang": 1.678, "bond_order": 0.72, "charge": -0.92, "hydrogen_bonds_accepted": 0, "angle_from_the_leaving_atom": 123}, {"atoms": "Si2–O4", "group": "OH", "length_ang": 1.692, "bond_order": 0.67, "charge": -0.88, "hydrogen_bonds_accepted": 1, "angle_from_the_leaving_atom": 115}, {"atoms": "Si2–F7", "group": "F", "length_ang": 1.747, "bond_order": 0.45, "charge": -0.65, "hydrogen_bonds_accepted": 0, "angle_from_the_leaving_atom": 88}], "other_changing_bonds": [{"atoms": "N5–H34", "length_ang": 1.329, "bond_order": 0.39}, {"atoms": "O14–H34", "length_ang": 1.192, "bond_order": 0.45}]}, "intermediate 1", "saddle 2", "the products' complex"], "barrier_at_25_C_kJ_per_mol": {"ωB97M-V": 58.0, "PBE0-D3(BJ)": 56.3, "r²SCAN-D4": 48.8, "LC-ωPBE-D3(BJ)": 59.6, "ωB97M-V in C-PCM": 57.1}}, "net_reaction": {"about": "That bond's reaction with the neutral reagent, between separate molecules in the continuum with no explicit water, each at 1 mol/L but for water, which is pure. Against eight measured equilibria, ωB97M-V's net reactions are 28 kJ/mol (109%) too favourable for the four in which HF replaces a borate's OH, and 6 (47%) off on average for the rest. Against the NBS tables (Wagman et al., J. Phys. Chem. Ref. Data 11, Suppl. 2, 1982), ωB97M-V in SMD hydrates a lone HF 14 kJ/mol (43%) too weakly, and a water 4 kJ/mol (16%) too strongly, which by itself makes the side with HF too high.", "smiles": "F + O[Si](O)(O)N[SiH3] >> N[SiH3] + O[Si](O)(O)F", "free_energy_at_25_C_kJ_per_mol": {"ωB97M-V": -71.6, "PBE0-D3(BJ)": -68.0, "r²SCAN-D4": -76.7, "LC-ωPBE-D3(BJ)": -66.6, "CCSD(T)": -71.5, "ωB97M-V in C-PCM": -73.3}, "energy_without_thermal_terms_by_ωB97M-V_kJ_per_mol": -62.4}, "other_saddles_or_held_points": {"about": "These are the structures' own B3LYP-D4 energies, with no thermal terms, above the reactants' complex. None is on the paths above.", "list": [{"between": ["intermediate 1", "an adduct"], "is_a_saddle": true, "energy_kJ_per_mol": 58.9, "changing_bonds_ang": ["O–H 1.24", "F–H 1.12", "O–H 1.24", "O–H 1.18"]}, {"between": ["the reactants' complex", "an adduct"], "is_a_saddle": true, "energy_kJ_per_mol": 74.5, "changing_bonds_ang": ["Si–F 2.36", "F–H 1.18", "O–H 1.17"]}]}, "starts_in_the_search": 8991, "series": ["Si–NHSiH₃, with NH₂ or OH on the centre, in which what changes is the number of OH groups on the centre", "Si–NHSiH₃, with OH or F on the centre, in which what changes is the number of F groups on the centre", "Si(OH)–NHSiH₃, with OH or NHSiH₃ on the centre, in which what changes is the number of NHSiH₃ groups on the centre", "Si(OH)₃ bound to N, in which what changes is the group that leaves", "Si(OH)₃ bound to SiH₃ through a bridge, in which what changes is the bridge", "Si(OH)₃–NHSiH₃ with each etchant"], "structures_ang": {"the separate cluster": ["O 0.000 -0.064 -2.437", "Si -0.489 0.270 -0.905", "O 0.130 1.678 -0.326", "O -2.114 0.338 -1.137", "N 0.019 -0.865 0.258", "Si 0.918 -0.615 1.723", "H 0.947 -0.204 -2.588", "H -0.049 2.507 -0.793", "H -2.675 0.465 -0.358", "H -0.240 -1.836 0.075", "H 2.266 -0.049 1.460", "H 1.068 -1.937 2.377", "H 0.219 0.311 2.650"], "the reactants' complex": ["O -1.314 0.527 -0.560", "Si -1.051 -1.058 -0.922", "O 0.128 -1.684 0.039", "O -0.616 -1.170 -2.495", "N -2.516 -1.887 -0.646", "Si -3.998 -1.263 0.002", "F 2.489 -0.630 -0.249", "F 1.552 2.388 1.868", "O 2.228 1.856 -0.363", "O -0.875 1.292 1.934", "O 2.061 -0.912 -2.861", "O 0.210 2.289 -1.956", "O 0.011 -1.236 2.807", "O 2.540 -0.086 2.464", "H -1.168 0.830 0.389", "H 1.049 -1.312 -0.060", "H 0.349 -1.059 -2.705", "H -2.533 -2.880 -0.883", "H -4.650 -0.282 -0.905", "H -3.783 -0.581 1.304", "H -4.918 -2.410 0.200", "H 1.916 2.137 0.637", "H 1.467 2.065 -1.000", "H 2.342 0.839 -0.350", "H -0.674 0.427 2.360", "H -0.001 1.758 1.928", "H 2.299 -0.076 -3.289", "H 2.336 -0.806 -1.917", "H -0.450 1.702 -1.506", "H -0.149 3.187 -1.886", "H 0.931 -0.883 2.838", "H -0.061 -1.542 1.877", "H 2.620 -0.381 1.531", "H 2.229 0.844 2.376"], "saddle 1": ["O -1.259 -0.228 -2.829", "Si -0.555 -0.346 -1.357", "O -1.485 -0.963 -0.193", "O 0.661 0.658 -0.948", "N 0.535 -1.801 -1.751", "Si 2.004 -1.517 -2.790", "F -1.936 1.634 -1.190", "F -1.277 -0.317 2.257", "O 1.148 0.757 1.919", "O -2.452 1.955 1.384", "O -0.064 3.321 1.836", "O -0.337 -2.725 2.637", "O 0.062 3.256 -0.970", "O 1.596 -2.607 0.712", "H -1.876 0.527 -2.836", "H -1.399 -0.688 0.771", "H 0.526 1.649 -0.966", "H 0.878 -2.177 -0.825", "H 2.351 -2.822 -3.388", "H 3.066 -1.036 -1.888", "H 1.652 -0.526 -3.823", "H -0.042 -2.554 -2.148", "H 0.275 0.344 2.134", "H 1.191 0.677 0.947", "H -2.312 1.828 0.410", "H -2.098 1.129 1.784", "H 0.482 2.510 1.948", "H -0.976 2.950 1.747", "H 0.023 -2.802 3.533", "H -0.721 -1.810 2.584", "H -0.825 2.829 -1.108", "H 0.087 3.429 0.000", "H 0.913 -2.665 1.430", "H 2.166 -1.869 0.978"], "intermediate 1": ["O -1.522 -0.728 0.845", "Si -0.106 -0.273 1.592", "O -0.091 0.102 3.224", "O 1.218 0.070 0.642", "N -0.679 1.612 1.362", "Si 0.307 2.882 2.173", "F 0.537 -2.911 -1.703", "F 0.390 -1.881 1.890", "O -1.571 -3.205 -0.254", "O 2.574 -2.000 -0.431", "O -2.300 0.157 -1.692", "O 1.351 1.367 -1.722", "O -0.046 -0.730 -3.020", "O -1.105 2.655 -1.479", "H -1.557 -1.681 0.568", "H 0.192 -0.627 3.794", "H -0.187 2.364 -1.666", "H -1.640 1.662 1.722", "H 0.228 4.102 1.338", "H 1.706 2.431 2.275", "H -0.282 3.136 3.502", "H 2.873 -2.680 0.191", "H -1.410 -3.945 0.349", "H -0.740 -3.133 -0.812", "H 2.259 1.670 -1.874", "H 1.799 -2.411 -0.920", "H -1.547 -0.209 -2.219", "H -2.086 -0.110 -0.770", "H 1.755 -0.720 0.366", "H 1.345 0.959 -0.819", "H 0.543 -0.035 -2.657", "H 0.200 -1.563 -2.533", "H -0.775 1.840 0.358", "H -1.634 1.834 -1.620"], "saddle 2": ["O -0.898 -1.338 1.543", "Si -0.931 -2.030 0.082", "O -2.448 -2.201 -0.518", "O 0.241 -1.656 -0.970", "N -1.684 0.633 -0.544", "Si -2.453 0.713 -2.092", "F -0.548 -3.590 0.425", "F 1.115 0.623 -1.575", "O 1.855 -3.776 2.172", "O 0.323 0.961 2.166", "O -0.367 3.330 1.049", "O 2.625 0.596 0.590", "O 0.651 3.167 -1.478", "O 2.825 -2.131 0.160", "H -0.485 -0.449 1.705", "H -2.701 -3.094 -0.797", "H 0.514 -0.712 -1.219", "H -2.236 0.934 0.258", "H -2.439 2.071 -2.709", "H -1.772 -0.199 -3.043", "H -3.868 0.304 -1.926", "H 0.828 2.189 -1.582", "H 2.270 -3.172 1.512", "H 0.966 -3.918 1.809", "H 0.040 1.840 1.794", "H 0.359 1.079 3.127", "H 0.088 4.066 1.485", "H -0.004 3.313 0.124", "H 2.114 0.655 -0.258", "H 1.928 0.711 1.271", "H -0.752 1.042 -0.489", "H -0.023 3.376 -2.141", "H 2.873 -1.179 0.420", "H 1.992 -2.157 -0.354"], "the products' complex": ["O -1.380 1.838 1.946", "Si -1.844 0.663 0.937", "O -1.177 -0.780 1.276", "O -1.659 1.115 -0.615", "N 0.945 1.031 -1.252", "Si 1.807 2.541 -1.172", "F -3.432 0.439 1.105", "F 1.273 -1.009 0.809", "O 2.435 0.678 2.391", "O 0.897 -2.764 -1.152", "O -2.362 -0.874 -2.514", "O 0.285 1.289 3.917", "O -1.874 -2.806 -0.517", "O 0.315 -1.203 -3.419", "H -0.782 1.633 2.725", "H -0.174 -0.889 1.125", "H -0.682 1.162 -0.917", "H 1.205 0.331 -0.542", "H 1.539 3.151 0.152", "H 1.289 3.420 -2.248", "H 3.281 2.416 -1.338", "H 0.614 -1.756 -2.661", "H 3.159 0.230 2.853", "H 2.044 -0.007 1.781", "H -0.045 -2.970 -0.981", "H 1.121 -2.127 -0.429", "H -2.310 -1.638 -1.900", "H -2.216 -0.105 -1.923", "H 1.126 1.084 3.427", "H 0.483 2.073 4.452", "H -1.736 -2.173 0.223", "H -2.449 -3.504 -0.169", "H 0.936 0.552 -2.159", "H -0.631 -1.039 -3.210"], "saddle 3": ["O 0.996 2.329 -1.530", "Si -0.253 1.682 -0.636", "O -0.844 0.650 -1.798", "O 0.578 0.936 0.585", "N -1.238 2.999 -0.172", "Si -2.708 3.023 0.744", "F -2.140 0.654 0.404", "F 2.055 -2.245 1.613", "O 2.852 -0.316 0.474", "O 0.649 -1.629 -2.401", "O 0.152 -3.076 -0.120", "O -2.086 -1.815 0.985", "O 3.187 -0.864 -2.037", "O -0.050 -0.807 2.579", "H 1.640 2.872 -1.054", "H -1.668 0.252 -1.468", "H 0.142 0.392 1.290", "H -0.901 3.913 -0.475", "H -3.924 2.499 0.074", "H -2.622 2.523 2.137", "H -2.976 4.493 0.891", "H 0.724 -1.366 2.338", "H 2.531 -1.232 0.992", "H 3.044 -0.548 -0.499", "H 0.466 -2.175 -1.595", "H 0.136 -0.803 -2.251", "H -0.671 -2.686 0.250", "H 0.858 -2.822 0.519", "H -2.963 -2.154 1.212", "H -2.198 -0.847 0.735", "H 3.770 -1.620 -2.207", "H 2.262 -1.185 -2.244", "H 2.019 0.259 0.465", "H -0.819 -1.286 2.201"], "intermediate 2": ["O 1.023 1.916 -1.236", "Si -0.379 1.388 -0.341", "O -0.878 0.373 -1.608", "O 0.642 0.774 0.855", "N -1.098 2.957 -0.172", "Si -2.591 3.362 0.587", "F -1.782 0.743 0.610", "F 2.214 -2.463 1.460", "O 2.914 -0.351 0.586", "O 0.660 -1.751 -2.481", "O 0.277 -3.268 -0.203", "O -1.953 -1.927 0.941", "O 2.770 -0.063 -1.978", "O 0.120 -1.239 2.712", "H 0.798 2.389 -2.049", "H -1.733 -0.050 -1.443", "H 0.257 0.190 1.547", "H -0.568 3.739 -0.552", "H -3.774 2.703 -0.027", "H -2.632 3.075 2.045", "H -2.773 4.832 0.426", "H 0.889 -1.731 2.343", "H 2.649 -1.337 0.950", "H 2.997 -0.367 -0.429", "H 0.566 -2.349 -1.699", "H 0.092 -0.981 -2.242", "H -0.525 -2.845 0.170", "H 1.005 -3.010 0.413", "H -2.850 -2.255 1.102", "H -2.036 -0.961 0.777", "H 2.128 -0.769 -2.240", "H 2.175 0.711 -1.792", "H 2.051 0.190 0.715", "H -0.656 -1.628 2.258"], "saddle 4": ["O -0.314 2.469 0.107", "Si 0.950 1.656 0.994", "O 0.775 2.702 2.295", "O 2.127 1.919 -0.193", "N 0.037 0.107 0.851", "Si 0.480 -1.313 1.809", "F 2.182 0.781 1.872", "F -2.191 -0.743 -2.294", "O -2.651 1.613 -1.064", "O -3.076 -2.224 -0.348", "O -3.081 0.088 1.251", "O 2.133 -2.132 -1.879", "O 3.755 -0.183 -0.877", "O 0.147 -0.377 -1.619", "H -0.329 3.429 0.219", "H 1.395 2.524 3.017", "H 1.777 2.372 -0.973", "H -0.979 0.266 0.928", "H 1.750 -1.889 1.324", "H 0.551 -1.025 3.260", "H -0.599 -2.308 1.590", "H -0.802 -0.606 -1.947", "H -2.476 0.783 -1.569", "H -1.775 1.905 -0.715", "H -3.958 -2.546 -0.585", "H -2.770 -1.694 -1.137", "H -3.053 0.717 0.495", "H -3.128 -0.787 0.803", "H 2.774 -1.489 -1.477", "H 2.052 -2.848 -1.231", "H 4.224 -0.440 -0.069", "H 3.180 0.577 -0.606", "H 0.785 -1.126 -1.787", "H 0.107 -0.180 -0.444"]}, "run_times": ["search by a learned potential (OrbMol-v2) plus a model of solvation (34 atoms): 872 s on 32 vCPUs (AMD EPYC).", "convergence of saddles, with the descents to their ends, by B3LYP-D4 in C-PCM water, in PySCF, 6 runs (34 atoms): 739 to 1,549 s each on 16 vCPUs (AMD EPYC, Intel Xeon).", "relaxation of the lowest candidates by B3LYP-D4 in C-PCM water, in PySCF, 5 runs (34 atoms): 118 to 676 s each on 16 vCPUs (AMD EPYC).", "vibrations by B3LYP-D4 in C-PCM water, in PySCF, 8 runs (34 atoms): 991 to 1,626 s each on 32 vCPUs (AMD EPYC, Intel Xeon).", "def2-TZVPD single points in PySCF, in four functionals in SMD water, and in ωB97M-V also in C-PCM and a vacuum, 10 runs (34 atoms): 809 to 1,195 s each on 8 vCPUs (AMD EPYC, Intel Xeon).", "search by a learned potential (OrbMol-v2) plus a model of solvation, 2 runs (13 to 21 atoms): 157 to 1,103 s each on 16 vCPUs (AMD EPYC).", "relaxation of the lowest candidates by B3LYP-D4 in C-PCM water, in PySCF, 5 runs (2 to 21 atoms): 12 to 281 s each on 4 vCPUs (AMD EPYC).", "vibrations by B3LYP-D4 in C-PCM water, in PySCF, 4 runs (2 to 13 atoms): 7 to 272 s each on 4 vCPUs (AMD EPYC).", "vibrations by B3LYP-D4 in C-PCM water, in PySCF (21 atoms): 340 s on 16 vCPUs (AMD EPYC).", "search by a learned potential (OrbMol-v2) plus a model of solvation, 3 runs (2 to 8 atoms): 11 to 142 s each on 4 vCPUs (AMD EPYC).", "def2-TZVPD single points in PySCF, in four functionals in SMD water, and in ωB97M-V also in C-PCM and a vacuum, 5 runs (2 to 21 atoms): 11 to 374 s each on 4 vCPUs (AMD EPYC)."]}